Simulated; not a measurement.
{"formula": "TiZn13", "space_group": "C2/m", "property": "relaxed structure and formation energy", "method": {"name": "r²SCAN", "program": "dft", "known_error": "On alloys and other crystals with few anions or none in our tests, it missed measured formation enthalpies by 0.05 eV per atom and volumes by 1.5% on average. Its competing phases and elements may have used any of our builds. Put on one zero, their energies agreed within 0.13 meV per atom in nine of ten, but about one magnetic run in fifty ended in another state."}, "notes": ["A learned potential took the relaxation's first steps, and DFT finished it. No distortion of lower symmetry was looked for, except any that an order of spins or orbitals brings, so the crystal may be unstable against one.", "The hull is built from a list of measured and predicted phases of these elements, in the same method. Most of those were relaxed by a learned potential and then loosely by DFT, which in a few left the potential's cell as it was.", "In our tests the cohesive energies of 22 transition metals missed by 0.4 eV per atom on average, and a compound carries its elements' errors in proportion.", "The states at the Fermi level are averaged over about 0.1 eV.", "A label such as Zn1 counts that element's sites, in the structure's order.", "The formation energy is relative to ω-Ti (lower in r²SCAN than its usual form) and hcp Zn.", "Our list of phases has no other structure of this formula, so none was compared."], "structure": {"cell": {"a": 10.772, "b": 7.426, "c": 5.353, "beta": 99.97}, "sites": [["Ti", "2a", 0, 0, 0], ["Zn", "2c", 0, 0, 0.5], ["Zn", "4i", 0.2202, 0, 0.8443], ["Zn", "4i", 0.3869, 0, 0.5557], ["Zn", "8j", 0.0801, 0.3082, 0.8327], ["Zn", "8j", 0.1767, 0.1809, 0.3067]], "relaxed_in": "r²SCAN", "before_relaxation": {"source": "a calculated one, made by putting other elements into a structure from the Materials Project or the Crystallography Open Database and relaxing it with the learned potential PET-OMat", "space_group": "C2/m", "cell": {"a": 10.958, "b": 7.563, "c": 5.433, "beta": 100.33}, "sites": [["Ti", "2a", 0, 0, 0], ["Zn", "2c", 0, 0, 0.5], ["Zn", "4i", 0.221, 0, 0.8564], ["Zn", "4i", 0.3831, 0, 0.5519], ["Zn", "8j", 0.078, 0.3035, 0.8251], ["Zn", "8j", 0.1748, 0.1826, 0.3057]]}}, "values": {"formation_energy_eV_per_atom": -0.014, "energy_above_hull_meV_per_atom": 66, "cohesive_energy_eV_per_atom": 1.72, "band_gap_eV": 0.0, "states_at_fermi_level_per_eV_per_atom": 0.32, "unenhanced_sommerfeld_coefficient_mJ_per_K2_per_mol_of_atoms": 0.76, "density_g_per_cm3": 7.07, "volume_Å3_per_atom": 15.06, "magnetic_order": "none", "dimensions_of_bonding": 3, "is_polar": false, "nearest_neighbours_Å": {"Zn–Zn": 2.56, "Ti–Zn": 2.65}, "neighbours": {"Ti": "12 Zn (6 at 2.65, 4 at 2.66 and 2 at 2.68 Å) [icosahedron]", "Zn1": "2 Ti at 2.68 Å and 10 Zn (4 at 2.68, 2 at 2.74 and 4 at 2.94 Å) [distorted icosahedron]", "Zn2": "12 Zn at 2.56 to 3.14 Å and 1 Ti at 2.65 Å", "Zn3": "10 Zn at 2.56 to 2.77 Å", "Zn4": "10 Zn at 2.59 to 2.94 Å and 1 Ti at 2.66 Å", "Zn5": "11 Zn at 2.59 to 3.14 Å and 1 Ti at 2.65 Å"}, "lowest_mixture_of_other_formulas": [{"formula": "TiZn16", "space_group": "Cmcm", "share_of_atoms": 0.77, "formation_energy_eV_per_atom": -0.068, "structure_is_from": "the Materials Project"}, {"formula": "Ti5Zn39", "space_group": "C2/m", "share_of_atoms": 0.23, "formation_energy_eV_per_atom": -0.119, "structure_is_by_analogy": true}], "energy_above_that_mixture_meV_per_atom": 66}, "notes_on_the_results": {"notes": ["No lower state came from starting with parallel or opposed spins."]}, "run_times": {"relaxation_and_ground_state": ["The learned potential PET-MAD, first guess at the structure, which DFT may not use (14 atoms): 17 s on 4 vCPUs (AMD EPYC).", "r²SCAN single point, 4 runs (14 atoms): from 17 s (180 k-points, light settings) to 22 s (50 k-points, spin-polarised) on 4 vCPUs (AMD EPYC), summing to 74 s.", "r²SCAN single point, 9 runs: from 11 s (14 atoms, 180 k-points, spin-polarised, light settings) to 33 s (28 atoms, 126 k-points, spin-polarised, light settings) on 16 vCPUs (AMD EPYC), summing to 2.5 min.", "r²SCAN relaxation, 2 runs (14 atoms): 16 s (192 k-points, 6 steps) and 29 s (480 k-points, 5 steps) on 16 vCPUs (AMD EPYC).", "r²SCAN single point with band energies (14 atoms, 216 k-points, bands at 297 k-points): 26 s on 16 vCPUs (AMD EPYC).", "Together these used 64 vCPU-minutes."]}}